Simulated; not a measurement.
{"title": "A matched pair for the selective deposition of Si: Si₂H₆, with no inhibitor, on bare Si and on SiO₂", "precursor": "Si₂H₆ [disilane]", "series": ["Selective deposition: Si₂H₆ [disilane], with no inhibitor, on two surfaces. The first is each member in turn, and the second is amorphous SiO₂ with 4.1 OH per nm²", "Selective deposition: each precursor, with no inhibitor, on two surfaces. The first is bare Si(100), with buckled dimers (p(2×2)), and the second is amorphous SiO₂ with 4.1 OH per nm²", "Selective deposition: Si₂H₆ [disilane], with no inhibitor, on two surfaces. The first is bare Si(100), with buckled dimers (p(2×2)), and the second is each member in turn"], "method": "Plane-wave PAW DFT, on periodic slabs. Learned potentials quenched any glass and proposed the poses and paths, and r²SCAN+rVV10 refined the lowest, so it gives the structures, bond lengths and charges. The other functionals' energies are single points on those structures, with hybrids only where the slab has a gap. A lower pose or path may exist, and only a few sorts of first reaction were searched.", "known_errors": "Such calculations failed our test of whether they predict a measured selectivity. A kinetic rule, which we fixed beforehand, turned their energies into a call of growth on one surface, on the other, or with no selectivity. It was right for 22 of 50 published cases (44%), where always saying “no selectivity” is right for 25. Of the 25 selective cases it got 6 and had 3 backwards, and it called 9 of the other 25 selective. Where all the functionals agreed it was right for 19 of 38. On 24 further cases it got 11, as does that same guess. This tests the slabs, the energies and that rule together, and says nothing of any one energy's accuracy. The simpler comparisons of rates that are given here weren't tested themselves, and neither they nor the methods' agreement should be read as a forecast of whether or where a film grows. Each surface is one small, ideal patch, which is taken to stay as it is. A rate is that of the most reactive site that was found, however scarce, so a face with few such sites can seem as reactive as one with many. Steps, grain boundaries, dirt, later reactions, the precursor's decomposition in the gas and the growth of nuclei are left out, so a ratio of first steps' rates isn't a film's selectivity. This method's transition states missed our check against measurements: r²SCAN+rVV10 put 18 of 19, mostly of small molecules on silicon and metals, lower against the gas than experiments do, and was off by 0.38 eV on average (76% of their mean size, or 3.7 decades in a rate at 250 °C), and rev-vdW-DF2 by 0.30 eV (59%). A second check judged r²SCAN+rVV10's mean errors by pass marks that we fixed beforehand. Its measurements are mostly of small molecules, and its desorptions mostly of weakly bound ones, near 200 K. The 55 free-energy barriers to desorption from metals were 22% off, mostly too high, which passes, but is no better than guessing one value for all (rev-vdW-DF2 was 30% off, mostly too low, and misses). Without Au and Ag r²SCAN+rVV10's error is 32%, which would miss. The 31 on bare oxides and graphite were 18% off, which passes (rev-vdW-DF2 was 29% off, and misses). The 20 prefactors of desorption were 1.5 decades off, mostly too high, which only just passes, but is no better than guessing one value for all. The 16 free-energy barriers to a first reaction on metals were 26% off, mostly too low, which misses (rev-vdW-DF2 was 26% off, mostly too low, and misses). The 14 free-energy barriers to a layer's decomposition on metals were 51% off, mostly too high, which misses, and is no better than guessing one value for all (rev-vdW-DF2 was 50% off, and misses). The worst was four times too high, in a perfect layer that left its fragments no free site, and 3 more layers gave no value. The 10 chances that a precursor reacts at a collision were 4.2 decades off, too high in 8, which misses, and is no better than guessing one value for all (rev-vdW-DF2 was 4.0 decades off, too high in 8, and misses). About half of those references are our estimates from the dose that saturates a face, whereas the calculation is for its best site. The 12 chances that H₂ or CH₄ reacts at a collision with a metal were 1.6 decades off, too high in 12, which passes (rev-vdW-DF2 was 1.0 decades off, too high in 10, and passes). The 43 full layers' densities were 27% off, which misses. On metals the outcome was right for 42 of 43 molecules that react on heating, and 18 of 27 that leave whole, which misses. Another 5 of its slowest cases hadn't ended. No rate was checked for a precursor of Mo, Ru or Hf, on a native oxide, or for any precursor on a layer. The SiO₂ slab isn't in its lowest form. The values here count from the slab as it was prepared, unless they say otherwise.", "definitions": "Energies are electronic ones, in eV, with no zero-point term. A binding energy, a top and a reaction energy count from the surface and the molecule apart, and are negative where they lie lower. A reaction's top is its highest saddle, or what stands in for one, and its products may lie higher still. Its barrier is that top above the whole molecule's bound state, as it's given. No barrier was searched between that state and the gas or a path's start, so the desorption barrier is taken as the binding's size. A reaction's values are those of the site where its path was followed, and its product may lie lower at another. A table of the fastest reaction's rates takes each method's own fastest at each temperature. A star marks what is bound to the surface, and ·H a molecule or ligand that has taken up a hydrogen.", "rates": {"about": "Rates are by transition-state theory, from each named method's energies on r²SCAN+rVV10's structures, with a value for each temperature. The spread is the range of the methods' logarithms. rev-vdW-DF2 and optB88-vdW are close kin, so their agreement shows little. Gases are ideal, with their translation, rigid rotation, symmetry number and spin. Calculated vibrations are r²SCAN+rVV10's harmonic ones, of the whole molecule and of the surface's light atoms that it engages. A small imaginary one counts as real, and any under 50 cm⁻¹ is raised to that. Estimated vibrations come from a rule of ours, which turns a gas's rigid motions into soft vibrations and is fitted to calculated ones, so their prefactors are only typical ones. On 919 calculated states, most of them outside that fit, it misses the free energy's thermal part by 12% on average (about 13-fold in a rate at 280 °C), and by far more with bulky ligands, so it's shifted to match a like calculated state where there is one. Every site is taken to cover 0.2 nm², to match the calculated one, to ignore its neighbours and to trap each molecule that strikes it while it's empty. Desorption follows from that by detailed balance. “At once” marks a constant over kT/h, about 10¹³ s⁻¹, where this theory fails and no spread is given. A reaction's rate is how fast an unreacted site is converted for good, if that were its only reaction. A product can fall back until its by-product leaves, or until a further step uses it up, which is assumed to take a second. Only the time that a site spends unreacted is counted, so a rate can exceed that step's. The rate includes the wait for a molecule, so it can't exceed the collisions, and methods that all reach that limit may still differ on the barrier. Tunnelling, other conformers and a weakly bound molecule's free gliding are left out, so the spread isn't the whole error. These are single steps on an ideal face, and not rates of growth.", "celsius": [400, 500, 600], "pressures_Pa": {"precursor": 10}}, "surfaces": {"bare Si": {"is": "bare Si(100), with buckled dimers (p(2×2))", "note": "The p(2×2) buckling stands in for the real face's closely related c(4×2).", "slab's_band_edges_from_the_vacuum_eV": {"r²SCAN+rVV10": {"highest_filled": -5.35, "lowest_empty": -4.9}, "HSE06-D3(BJ)": {"highest_filled": -5.51, "lowest_empty": -4.7}}}, "SiO₂": {"is": "amorphous SiO₂ with 4.1 OH per nm²", "note": "This is one patch of 1.5 nm² of one glass, whose sites differ from each other and from other patches'. It has strained small rings, and hollows about 5 Å deep.", "slab's_band_edges_from_the_vacuum_eV": {"r²SCAN+rVV10": {"highest_filled": -8.15, "lowest_empty": -1.93}, "HSE06-D3(BJ)": {"highest_filled": -9.09, "lowest_empty": -1.75}}}}, "precursor_on_the_clean_surfaces": {"bare Si": {"cell": "1.18 nm², 72 atoms before the gas, 2×2 k-points and 510 eV", "doubts": ["Scissions were searched for within a row of dimers. One across the trough between two rows is given only if a pose fell that way, and its top might be lower, as one molecule's was by 0.25 eV."], "whole_molecule": {"held_by": "one of its H, which bridges to the face's Si", "shortest_distances_Å": {"its H to the face's Si": 1.79}, "its_most_stretched_bond": "Si–H, by 5%", "binding_energy_eV": {"r²SCAN+rVV10": -0.63, "rev-vdW-DF2": -0.6, "optB88-vdW": -0.68, "HSE06-D3(BJ)": -0.84, "spread": "0.24 eV (38%)"}, "vibrations": "calculated", "desorption": {"log10_prefactor_per_second_at_500_C": 15.3, "log10_rate_constant_per_second": {"r²SCAN+rVV10": [11.7, 12.2, 12.5], "rev-vdW-DF2": [11.9, 12.4, 12.7], "optB88-vdW": [11.4, 11.9, 12.3], "HSE06-D3(BJ)": [10.2, 10.8, 11.3], "spread": [1.6, 1.4]}}}, "fastest_reaction_by_r²SCAN+rVV10_at_500_C": {"equation": "Si₂H₆ → SiH₂(SiH₃)* + H*", "doubts": ["Some of these results are doubtful; see the notes after them."], "sort": "scission of its Si–H bond", "lengths_at_its_top_Å": {"Si–H, parting": 1.62, "Si–Si, forming": 2.97, "H–Si, forming": 1.85}, "barrier_eV": {"r²SCAN+rVV10": 0.12, "rev-vdW-DF2": 0.18, "optB88-vdW": 0.24, "HSE06-D3(BJ)": 0.22, "spread": "0.12 eV (100%)"}, "top_eV": {"r²SCAN+rVV10": -0.51, "rev-vdW-DF2": -0.42, "optB88-vdW": -0.44, "HSE06-D3(BJ)": -0.62, "spread": "0.20 eV (39%)"}, "reaction_energy_eV": {"rev-vdW-DF2": -2.01, "optB88-vdW": -2.08, "HSE06-D3(BJ)": -2.32}, "vibrations": "calculated", "log10_prefactor_per_second_at_500_C": 11.4, "notes_on_the_results": {"doubts": ["By r²SCAN+rVV10 at 500 °C its product mostly falls back, so its rate rests on the assumed further step, and would be higher if that is quicker."]}}, "other_reactions": [{"equation": "Si₂H₆ → SiH₃* + SiH₃*", "doubts": ["Its top is the highest structure on the lowest way through all that DFT's search calculated, and may be no true saddle."], "r²SCAN+rVV10": {"top_eV": 0.05, "reaction_energy_eV": -2.58}}]}, "SiO₂": {"cell": "1.45 nm², 101 atoms before the gas, 1×1 k-points and 540 eV", "whole_molecule": {"held_by": "1 dihydrogen bond between its H and the face's H", "shortest_distances_Å": {"its H to the face's H": 1.79}, "binding_energy_eV": {"r²SCAN+rVV10": -0.51, "rev-vdW-DF2": -0.51, "optB88-vdW": -0.71, "HSE06-D3(BJ)": -0.66, "ωB97M-V": -0.56, "spread": "0.20 eV (39%)"}, "vibrations": "calculated", "desorption": {"log10_prefactor_per_second_at_500_C": 14.9, "log10_rate_constant_per_second": {"r²SCAN+rVV10": [12.4, 12.7, 13.0], "rev-vdW-DF2": [12.3, 12.7, 12.9], "optB88-vdW": [10.9, 11.4, 11.8], "HSE06-D3(BJ)": [11.2, 11.7, 12.1], "ωB97M-V": [12.0, 12.4, 12.7], "spread": [1.5, 1.3, 1.2]}}}, "fastest_reaction_by_r²SCAN+rVV10_at_500_C": {"equation": "O–H* + Si₂H₆ → O–SiH₂(SiH₃)* + H₂", "sort": "exchange of its H with the face's O–H", "lengths_at_its_top_Å": {"O–H, parting": 1.17, "Si–H, parting": 1.73, "H–H, forming": 1.04, "Si–O, forming": 1.82}, "barrier_eV": {"r²SCAN+rVV10": 1.56, "rev-vdW-DF2": 1.55, "optB88-vdW": 1.6, "HSE06-D3(BJ)": 1.67, "ωB97M-V": 1.83, "spread": "0.28 eV (18%)"}, "top_eV": {"r²SCAN+rVV10": 1.05, "rev-vdW-DF2": 1.04, "optB88-vdW": 0.9, "HSE06-D3(BJ)": 1.01, "ωB97M-V": 1.27, "spread": "0.37 eV (35%)"}, "reaction_energy_with_the_by_product_in_the_gas_eV": {"r²SCAN+rVV10": -0.98, "rev-vdW-DF2": -0.98, "optB88-vdW": -1.22, "HSE06-D3(BJ)": -1.02, "ωB97M-V": -1.03, "spread": "0.24 eV (24%)"}, "desorption_barrier_of_the_by_product_eV": {"r²SCAN+rVV10": 0.04, "rev-vdW-DF2": 0.04, "optB88-vdW": 0.06, "HSE06-D3(BJ)": 0.06, "ωB97M-V": 0.05, "spread": "0.02 eV"}, "vibrations": "calculated", "log10_prefactor_per_second_at_500_C": 10.6}, "other_reactions": [{"equation": "O–H* + Si₂H₆ → O–SiH₃* + SiH₄", "doubts": ["Some of these results are doubtful; see the notes after them."], "r²SCAN+rVV10": {"top_eV": 1.33, "reaction_energy_with_the_by_product_in_the_gas_eV": -1.11}, "notes_on_the_results": {"doubts": ["Its saddle is DFT's version of a proposed path's top, and wasn't joined to the reactants and the product, so a higher one may lie on the way."]}}]}}, "comparison": {"about": "These are calculated steps on ideal slabs, and no forecast of whether or where a film grows, even where the methods agree. A rule that we built on such steps called 22 of 50 published cases of selective deposition rightly (44%), where always saying “no selectivity” gets 25. What follows comes from the same states as the rates above. The precursor's uptake is how often an empty site gains it for at least a second. Where the bound molecule stays that long, every collision is assumed to count, less any that a calculated saddle before that state turns back. Otherwise it's the collisions times the chance of its likeliest reaction that leaves its central atom there. It has a range where a product can fall back or carry that atom off, or where the whole molecule, if it ignored its neighbours, would fill most sites but leaves within a second, as the further step that uses that state up takes a second or no time. Where r²SCAN+rVV10 has a by-product leave within that second, its calculated exit is the further step, and gives no range.", "log10_of_the_precursor's_uptake_on_bare Si_over_that_on_SiO₂": {"r²SCAN+rVV10": [11.0, "8.4 to 9.8", "6.9 to 8.7"], "rev-vdW-DF2": [9.7, "7.1 to 9.2", "6.5 to 8.2"], "optB88-vdW": [9.0, "6.5 to 8.3", "5.7 to 7.4"], "HSE06-D3(BJ)": [11.3, "8.8 to 10.2", "7.2 to 9.1"], "spread": [2.3, 2.3]}, "at_500_C": "By r²SCAN+rVV10, on bare Si the precursor is taken up by reacting (Si₂H₆ → SiH₂(SiH₃)* + H*), at about 10^2 s⁻¹, or at about 10^3 s⁻¹ if that product, which can fall back, is used up at once. On bare Si that reaction may have an easier way than the one that is given, so the rate may be too low. On SiO₂ the precursor is taken up by reacting (O–H* + Si₂H₆ → O–SiH₂(SiH₃)* + H₂), at about 10^-7 s⁻¹. Its calculated uptake is at least tenfold faster on bare Si by all 4 methods."}, "run_times": {"about": "Measured hours of all the calculations that this pair draws on, most of which other records share. A card is a GPU.", "programs": ["dft", "dft", "PET-MAD-S 1.6.0", "simple-dftd3 1.7"], "r²SCAN+rVV10": {"core_hours": 254.23}, "rev-vdW-DF2": {"core_hours": 3.88}, "optB88-vdW": {"core_hours": 5.0}, "HSE06-D3(BJ)": {"core_hours": 17.03}, "ωB97M-V": {"core_hours": 31.07, "card_hours": 0.01}, "searches, and other runs": {"core_hours": 94.74, "card_hours": 0.15}}}